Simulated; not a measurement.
{"subject": "A step of wet etching: the Si–N bond of Si(OPO(OH)₂)(OH)₂–NHSiH₃, attacked in water by H₃O⁺ (hydrolysis), with 3 further water molecules", "context": "The cluster is a free molecule that stands for one site of nitride in phosphoric acid, with no lattice to hold it. The etchant is met in acid baths. Clusters and etchants are crossed systematically, so this needn't be a workable etch, and one step's rate isn't a film's etch rate.", "cluster_smiles": "O=P(O)(O)O[Si:1](O)(O)[NH:2][SiH3]", "etchant_smiles": "[OH3+:3]", "numbered_atoms": "1 is the centre, 2 leaves it, and 3 or an atom like it attacks. Protons on N, O, S and halogens are free to move, so the names are of the starting forms.", "total_charge": 1, "method": {"search": "A learned potential (OrbMol-v2), with a correction for the solvent that we fitted to DFT, searched at random for the complexes, intermediates and saddles, with protons passing directly or by way of the other molecules. It kept only paths on which the named etchant breaks the named bond, though a water may bind the centre too, and which leave the cluster's other bonds whole. So an attack by another of the molecules, on another bond or on a capping group may be faster. Most of that search ran on a quicker network that we taught to copy the potential, which then refined the lowest. All structures are closed shells, so no path by way of radicals, or of the solid's own electrons and holes, was searched.", "structures_and_vibrations": "B3LYP-D4 in PySCF, in a C-PCM continuum of water with SMD's radii (but at least 2 Å for metals), then converged the lowest candidates, followed each saddle downhill to both its ends by relaxations in short steps, and gave the vibrations, by differences of its forces. Its basis is def2-SVP on H to F, and def2-TZVP on heavier atoms without the main groups' f functions, with diffuse functions on N, chalcogens and halogens. Every structure, vibration and energy here is from DFT or beyond. ", "energies": "Final energies are single points by PySCF, in the def2-TZVPD basis with density fitting, in SMD's continuum of water at 25 °C, with SMD18's radii for Br and I and at least 2 Å for each metal. Elements past Kr have def2's scalar-relativistic core potentials, and there is no other relativity, no spin–orbit coupling and no counterpoise correction. The second continuum is C-PCM, with 1.2 times the van der Waals radii (1.32 Å for H, and at least 2.4 Å for metals) and no surface tensions. The values in a vacuum are on the same structures. There most ions with two or more negative charges don't bind their last electrons, which only the basis holds in. CCSD(T) is a composite estimate of its basis limit in a vacuum, with ωB97M-V's solvation energy added: Hartree–Fock in quadruple zeta, MP2's correlation extrapolated from triple and quadruple zeta (both by PySCF), and Psi4's DLPNO-CCSD(T) less its local MP2 in triple zeta, with its normal cut-offs, but for a tight one on pairs and looser ones on triples. The bases are jun-cc-pV(n+d)Z for H, B to F and Al to Cl, cc-pwCVnZ for the d block, and aug-cc-pwCVnZ less its highest diffuse shell for the heavier p block, with core potentials from Cu on. The d block's outer cores and the heavier p block's d shells are correlated, and other cores are frozen. On 14 small reactions of ours, the local approximation was 0.014 eV (0.6% of their mean size) from canonical CCSD(T) on average, and at most 0.04 eV (3%), and bound every complex a little too weakly.", "charges_and_bond_orders": "Charges, Wiberg's bond orders (both in intrinsic atomic orbitals) and frontier levels are ωB97M-V's in SMD. Atoms are numbered by their lines in that point's own structure, and angles are in degrees.", "free_energies": "A free energy adds to each method's energy the zero-point and thermal terms of a rigid rotor and harmonic oscillator, with Grimme's free-rotor entropy for soft modes, at 1 mol/L. Each state is the lowest arrangement that was found for it, with no symmetry number or entropy of conformers, so values are for one bond. Changes of conformer and of hydrogen bonds, the moves of protons away from an intermediate's centre or within the reactants' and products' complexes, and a metal's uptake of water are all taken to be fast.", "barriers_and_rates": "The barrier is the largest rise in free energy along the path, from the separate reactants, their complex, or any intermediate that is reached before that rise's top. B3LYP-D4, with estimated thermal terms, judges which minima off the path are so reached. But where such a minimum seemed deep enough to raise the barrier, and its way in lay within about 30 kJ/mol of that top, ωB97M-V at 25 °C settles it for all methods. Every method's barrier is along the path that is lowest by ωB97M-V, which needn't be its own lowest. Rates are Eyring's, with no tunnelling or recrossing. The continuum is that of pure water at 25 °C at every temperature, which is a rough stand-in for a hot or concentrated bath, and its own entropy is counted in the energy. Bringing molecules together costs a gas's entropy here, so a barrier from the separate reactants probably grows too fast with temperature, by roughly 15 kJ/mol in 100 K, and these rates give no reliable activation energy."}, "known_errors": "These calculations missed their check against measurements, in every method. On 31 measured rates of molecules in water, ωB97M-V's barriers are 13 kJ/mol (17%) off on average, which is over a hundredfold in rate. It orders 49 of 53 clearly different pairs of molecules' rates rightly, but its differences are about as far off as the measured ones are large. Against 19 etch rates of Si, Ge and their compounds, each taken as one site's barrier, it's 27 kJ/mol (30%) off, and orders only 16 of 21 clear pairs rightly, so it doesn't predict selectivities. Its 22 activation energies are 30 kJ/mol (51%) too low on average. No molecule tested an oxidation, fluoride's attack on Si, or any bond of Si or Ge but Si–O, and nothing tested HfO₂, ZrO₂, a low-k film or any III–V compound but AlN. For Si–N bonds, ωB97M-V's barriers are 38 kJ/mol (40%) too low on average against six etch rates of silicon nitride, and they wrongly make it faster than silica in dilute HF. Water's own path also runs in such a bath, so a barrier above water's doesn't mean that this etchant slows the step. In our own tests, three new searches in place of the one, with an earlier and less thorough way of following them up, moved 102 barriers by 4 kJ/mol (6%) on average, 13 of them by over 10, and by at most 26. Converging and vibrating the structures again in a triple-zeta basis on every atom moved 21 smaller cases' barriers by 1.2 kJ/mol (1.4%) on average, and by at most 4. The forces leave out the grid's response. Adding it, on a finer grid, moved 34 structures' free energies by 0.3 kJ/mol on average (0.4% of a typical barrier), and by at most 3.", "separate_reactants": {"about": "The zero of every level is the cluster alone at 1 mol/L, and the etchant together with its waters at 1 mol/L, each in the continuum.", "cluster": {"centre": "Si6", "centre's_charge": 1.92, "centre's_neighbours": [{"atoms": "Si6–N9", "group": "NH(Si), which leaves", "length_ang": 1.685, "bond_order": 0.82, "charge": -1.21, "hydrogen_bonds_accepted": 0}, {"atoms": "Si6–O5", "group": "O(P)", "length_ang": 1.676, "bond_order": 0.62, "charge": -0.97, "hydrogen_bonds_accepted": 0, "angle_from_the_leaving_atom": 114}, {"atoms": "Si6–O7", "group": "OH", "length_ang": 1.639, "bond_order": 0.74, "charge": -0.89, "hydrogen_bonds_accepted": 1, "angle_from_the_leaving_atom": 113}, {"atoms": "Si6–O8", "group": "OH", "length_ang": 1.624, "bond_order": 0.79, "charge": -0.9, "hydrogen_bonds_accepted": 0, "angle_from_the_leaving_atom": 107}], "highest_filled_eV": -10.214, "lowest_empty_eV": 0.597}, "etchant_with_its_waters": {"molecules": "H₃O⁺ + 3 H₂O", "highest_filled_eV": -12.24, "imaginary_modes_counted_as_real_per_cm": ["30i"]}}, "mechanism": "associative: the centre takes a new group, and the bond breaks afterwards", "lowest_path_found": [{"point": "the reactants' complex", "molecules": "Si₂H₉PNO₆⁺ + 4 H₂O", "free_energy_at_25_C_kJ_per_mol": {"ωB97M-V": 13.4, "PBE0-D3(BJ)": 4.2, "r²SCAN-D4": 5.3, "LC-ωPBE-D3(BJ)": 13.4, "ωB97M-V in C-PCM": 11.2}, "energy_without_thermal_terms_by_ωB97M-V_kJ_per_mol": -64.6, "centre": "Si6", "centre's_charge": 1.94, "centre's_neighbours": [{"atoms": "Si6–N9", "group": "NH₂(Si), which leaves", "length_ang": 1.804, "bond_order": 0.6, "charge": -0.98, "hydrogen_bonds_accepted": 0}, {"atoms": "Si6–O5", "group": "O(P)", "length_ang": 1.633, "bond_order": 0.69, "charge": -0.97, "hydrogen_bonds_accepted": 0, "angle_from_the_leaving_atom": 106}, {"atoms": "Si6–O7", "group": "OH", "length_ang": 1.603, "bond_order": 0.84, "charge": -0.91, "hydrogen_bonds_accepted": 0, "angle_from_the_leaving_atom": 105}, {"atoms": "Si6–O8", "group": "OH", "length_ang": 1.608, "bond_order": 0.82, "charge": -0.91, "hydrogen_bonds_accepted": 0, "angle_from_the_leaving_atom": 106}]}, {"point": "saddle 1", "what": "Between the two ends of its descents, Si6–O13 forms.", "unstable_mode_per_cm": "103i", "that_mode_mostly_changes": ["Si6–O13"], "free_energy_at_25_C_kJ_per_mol": {"ωB97M-V": 22.9, "PBE0-D3(BJ)": 20.8, "r²SCAN-D4": 18.9, "LC-ωPBE-D3(BJ)": 23.6, "ωB97M-V in C-PCM": 26.3}, "energy_without_thermal_terms_by_ωB97M-V_kJ_per_mol": -58.4, "centre": "Si6", "centre's_charge": 1.9, "centre's_neighbours": [{"atoms": "Si6–N9", "group": "NH₂(Si), which leaves", "length_ang": 1.845, "bond_order": 0.54, "charge": -0.96, "hydrogen_bonds_accepted": 0}, {"atoms": "Si6–O5", "group": "O(P)", "length_ang": 1.639, "bond_order": 0.67, "charge": -0.97, "hydrogen_bonds_accepted": 0, "angle_from_the_leaving_atom": 98}, {"atoms": "Si6–O7", "group": "OH", "length_ang": 1.623, "bond_order": 0.79, "charge": -0.88, "hydrogen_bonds_accepted": 0, "angle_from_the_leaving_atom": 95}, {"atoms": "Si6–O8", "group": "OH", "length_ang": 1.622, "bond_order": 0.8, "charge": -0.88, "hydrogen_bonds_accepted": 0, "angle_from_the_leaving_atom": 96}, {"atoms": "Si6–O13", "group": "OH₂", "length_ang": 2.316, "bond_order": 0.21, "charge": -0.7, "hydrogen_bonds_accepted": 1, "angle_from_the_leaving_atom": 180}]}, {"point": "intermediate 1", "what": "an adduct", "molecules": "Si₂H₁₁PNO₇⁺ + 3 H₂O", "free_energy_at_25_C_kJ_per_mol": {"ωB97M-V": 1.9, "PBE0-D3(BJ)": 0.1, "r²SCAN-D4": -2.1, "LC-ωPBE-D3(BJ)": 0.4, "ωB97M-V in C-PCM": 4.5}, "energy_without_thermal_terms_by_ωB97M-V_kJ_per_mol": -83.2, "centre": "Si6", "centre's_charge": 1.88, "centre's_neighbours": [{"atoms": "Si6–N9", "group": "NH₂(Si), which leaves", "length_ang": 1.92, "bond_order": 0.47, "charge": -0.94, "hydrogen_bonds_accepted": 0}, {"atoms": "Si6–O5", "group": "O(P)", "length_ang": 1.671, "bond_order": 0.61, "charge": -0.98, "hydrogen_bonds_accepted": 0, "angle_from_the_leaving_atom": 89}, {"atoms": "Si6–O7", "group": "OH", "length_ang": 1.644, "bond_order": 0.75, "charge": -0.89, "hydrogen_bonds_accepted": 0, "angle_from_the_leaving_atom": 89}, {"atoms": "Si6–O8", "group": "OH", "length_ang": 1.643, "bond_order": 0.76, "charge": -0.9, "hydrogen_bonds_accepted": 0, "angle_from_the_leaving_atom": 90}, {"atoms": "Si6–O14", "group": "OH₂", "length_ang": 1.884, "bond_order": 0.44, "charge": -0.71, "hydrogen_bonds_accepted": 0, "angle_from_the_leaving_atom": 179}]}, {"point": "saddle 2", "what": "Between the two ends of its descents, H30 moves from O14 to O11.", "unstable_mode_per_cm": "628i", "that_mode_mostly_changes": ["O14–H30", "O11–H30"], "free_energy_at_25_C_kJ_per_mol": {"ωB97M-V": 9.4, "PBE0-D3(BJ)": 3.7, "r²SCAN-D4": -1.6, "LC-ωPBE-D3(BJ)": 6.6, "ωB97M-V in C-PCM": 11.1}, "energy_without_thermal_terms_by_ωB97M-V_kJ_per_mol": -70.8, "centre": "Si6", "centre's_charge": 1.87, "centre's_neighbours": [{"atoms": "Si6–N9", "group": "NH₂(Si), which leaves", "length_ang": 1.96, "bond_order": 0.43, "charge": -0.93, "hydrogen_bonds_accepted": 0}, {"atoms": "Si6–O5", "group": "O(P)", "length_ang": 1.692, "bond_order": 0.59, "charge": -0.97, "hydrogen_bonds_accepted": 0, "angle_from_the_leaving_atom": 86}, {"atoms": "Si6–O7", "group": "OH", "length_ang": 1.654, "bond_order": 0.73, "charge": -0.9, "hydrogen_bonds_accepted": 0, "angle_from_the_leaving_atom": 86}, {"atoms": "Si6–O8", "group": "OH", "length_ang": 1.653, "bond_order": 0.75, "charge": -0.91, "hydrogen_bonds_accepted": 0, "angle_from_the_leaving_atom": 87}, {"atoms": "Si6–O14", "group": "OH", "length_ang": 1.789, "bond_order": 0.53, "charge": -0.78, "hydrogen_bonds_accepted": 1, "angle_from_the_leaving_atom": 178}], "other_changing_bonds": [{"atoms": "O11–H30", "length_ang": 1.205, "bond_order": 0.42}, {"atoms": "O14–H30", "length_ang": 1.217, "bond_order": 0.41}]}, {"point": "intermediate 2", "what": "an adduct", "molecules": "Si₂H₁₀PNO₇ + H₃O⁺ + 2 H₂O", "free_energy_at_25_C_kJ_per_mol": {"ωB97M-V": 1.6, "PBE0-D3(BJ)": -2.6, "r²SCAN-D4": -7.5, "LC-ωPBE-D3(BJ)": 2.1, "ωB97M-V in C-PCM": 6.8}, "energy_without_thermal_terms_by_ωB97M-V_kJ_per_mol": -91.6, "centre": "Si6", "centre's_charge": 1.86, "centre's_neighbours": [{"atoms": "Si6–N9", "group": "NH₂(Si), which leaves", "length_ang": 1.988, "bond_order": 0.42, "charge": -0.93, "hydrogen_bonds_accepted": 0}, {"atoms": "Si6–O5", "group": "O(P)", "length_ang": 1.788, "bond_order": 0.51, "charge": -0.97, "hydrogen_bonds_accepted": 0, "angle_from_the_leaving_atom": 177}, {"atoms": "Si6–O7", "group": "OH", "length_ang": 1.672, "bond_order": 0.69, "charge": -0.87, "hydrogen_bonds_accepted": 1, "angle_from_the_leaving_atom": 92}, {"atoms": "Si6–O8", "group": "OH", "length_ang": 1.657, "bond_order": 0.72, "charge": -0.9, "hydrogen_bonds_accepted": 0, "angle_from_the_leaving_atom": 85}, {"atoms": "Si6–O11", "group": "OH", "length_ang": 1.667, "bond_order": 0.7, "charge": -0.89, "hydrogen_bonds_accepted": 1, "angle_from_the_leaving_atom": 86}]}, {"point": "saddle 3", "what": "Between the two ends of its descents, Si6–N9 breaks.", "unstable_mode_per_cm": "107i", "that_mode_mostly_changes": ["Si6–N9"], "free_energy_at_25_C_kJ_per_mol": {"ωB97M-V": 19.9, "PBE0-D3(BJ)": 14.8, "r²SCAN-D4": 10.0, "LC-ωPBE-D3(BJ)": 23.3, "ωB97M-V in C-PCM": 18.4}, "energy_without_thermal_terms_by_ωB97M-V_kJ_per_mol": -58.4, "centre": "Si6", "centre's_charge": 1.93, "centre's_neighbours": [{"atoms": "Si6–N9", "group": "NH₂(Si), which leaves", "length_ang": 2.565, "bond_order": 0.17, "charge": -0.99, "hydrogen_bonds_accepted": 0}, {"atoms": "Si6–O5", "group": "O(P)", "length_ang": 1.68, "bond_order": 0.61, "charge": -0.97, "hydrogen_bonds_accepted": 0, "angle_from_the_leaving_atom": 178}, {"atoms": "Si6–O7", "group": "OH", "length_ang": 1.649, "bond_order": 0.71, "charge": -0.85, "hydrogen_bonds_accepted": 1, "angle_from_the_leaving_atom": 83}, {"atoms": "Si6–O8", "group": "OH", "length_ang": 1.633, "bond_order": 0.76, "charge": -0.89, "hydrogen_bonds_accepted": 0, "angle_from_the_leaving_atom": 77}, {"atoms": "Si6–O11", "group": "OH", "length_ang": 1.642, "bond_order": 0.74, "charge": -0.87, "hydrogen_bonds_accepted": 1, "angle_from_the_leaving_atom": 82}]}, {"point": "the products' complex", "molecules": "SiH₅PO₇ + SiH₆N⁺ + 3 H₂O", "free_energy_at_25_C_kJ_per_mol": {"ωB97M-V": -48.0, "PBE0-D3(BJ)": -56.6, "r²SCAN-D4": -57.4, "LC-ωPBE-D3(BJ)": -49.0, "ωB97M-V in C-PCM": -54.6}, "energy_without_thermal_terms_by_ωB97M-V_kJ_per_mol": -122.0, "centre": "Si6", "centre's_charge": 1.97, "centre's_neighbours": [{"atoms": "Si6–N9", "group": "NH₃(Si), which leaves", "length_ang": 4.346, "bond_order": 0, "charge": -0.79, "hydrogen_bonds_accepted": 0}, {"atoms": "Si6–O5", "group": "O(P)", "length_ang": 1.655, "bond_order": 0.64, "charge": -0.98, "hydrogen_bonds_accepted": 0}, {"atoms": "Si6–O7", "group": "OH", "length_ang": 1.633, "bond_order": 0.74, "charge": -0.88, "hydrogen_bonds_accepted": 1}, {"atoms": "Si6–O8", "group": "OH", "length_ang": 1.61, "bond_order": 0.81, "charge": -0.93, "hydrogen_bonds_accepted": 0}, {"atoms": "Si6–O13", "group": "OH", "length_ang": 1.624, "bond_order": 0.78, "charge": -0.91, "hydrogen_bonds_accepted": 0}]}], "barrier": {"at_25_C_kJ_per_mol": {"ωB97M-V": 22.9, "PBE0-D3(BJ)": 20.8, "r²SCAN-D4": 18.9, "LC-ωPBE-D3(BJ)": 23.6, "ωB97M-V in C-PCM": 26.3}, "range_over_the_methods_kJ_per_mol": 7.4, "that_range_as_percent_of_ωB97M-V's_barrier": 32, "by_ωB97M-V_it_runs": "from the separate reactants to saddle 1", "its_parts_by_ωB97M-V_kJ_per_mol": {"energy_in_a_vacuum": -58.7, "the_continuum": 0.3, "zero_point_energy": 19.1, "thermal_enthalpy": -6.2, "minus_T_times_entropy": 68.5}, "the_same_rise_by_the_structures'_B3LYP-D4_kJ_per_mol": 19.3}, "rates": [{"celsius": 25, "barrier_by_ωB97M-V_kJ_per_mol": 22.9, "log10_of_the_rate_per_second_with_1_mol_per_L_of_etchant": {"ωB97M-V": 8.8, "PBE0-D3(BJ)": 9.1, "r²SCAN-D4": 9.5, "LC-ωPBE-D3(BJ)": 8.7, "ωB97M-V in C-PCM": 8.2}, "log10_of_the_dilute_rate_constant_from_the_separate_reactants_by_ωB97M-V_L_per_mol_s": 8.8}, {"celsius": 80, "barrier_by_ωB97M-V_kJ_per_mol": 35.0, "log10_of_the_rate_per_second_with_1_mol_per_L_of_etchant": {"ωB97M-V": 7.7, "PBE0-D3(BJ)": 8.0, "r²SCAN-D4": 8.3, "LC-ωPBE-D3(BJ)": 7.6, "ωB97M-V in C-PCM": 7.2}}, {"celsius": 160, "barrier_by_ωB97M-V_kJ_per_mol": 52.6, "log10_of_the_rate_per_second_with_1_mol_per_L_of_etchant": {"ωB97M-V": 6.6, "PBE0-D3(BJ)": 6.9, "r²SCAN-D4": 7.1, "LC-ωPBE-D3(BJ)": 6.5, "ωB97M-V in C-PCM": 6.2}}], "net_reaction": {"about": "That bond's reaction with the neutral reagent, between separate molecules in the continuum with no explicit water, each at 1 mol/L but for water, which is pure. Against eight measured equilibria, ωB97M-V's net reactions are 28 kJ/mol (109%) too favourable for the four in which HF replaces a borate's OH, and 6 (47%) off on average for the rest.", "smiles": "O + O=P(O)(O)O[Si](O)(O)N[SiH3] >> N[SiH3] + O=P(O)(O)O[Si](O)(O)O", "free_energy_at_25_C_kJ_per_mol": {"ωB97M-V": -34.3, "PBE0-D3(BJ)": -31.5, "r²SCAN-D4": -37.9, "LC-ωPBE-D3(BJ)": -29.1, "CCSD(T)": -34.0, "ωB97M-V in C-PCM": -39.6}, "energy_without_thermal_terms_by_ωB97M-V_kJ_per_mol": -15.3}, "other_saddles_or_held_points": {"about": "These are the structures' own B3LYP-D4 energies, with no thermal terms, above the reactants' complex. None is on the paths above.", "list": [{"between": ["the products' complex", "intermediate 1"], "is_a_saddle": true, "energy_kJ_per_mol": 37.4, "changing_bonds_ang": ["Si–N 2.60", "O–H 1.03", "O–H 1.56"]}]}, "starts_in_the_search": 10396, "series": ["Si(OH)₂R–NHSiH₃, in which what changes is the group R on the centre", "Si(OPO(OH)₂)(OH)₂–NHSiH₃ with each etchant"], "structures_ang": {"the separate cluster": ["O -1.229 -2.379 0.938", "P -1.022 -1.959 -0.573", "O -1.813 -2.811 -1.470", "O 0.541 -1.938 -0.850", "O -1.355 -0.430 -0.660", "Si -0.827 0.918 0.184", "O -0.561 0.235 1.651", "O -2.023 2.013 0.113", "N 0.556 1.636 -0.457", "Si 2.231 1.179 -0.323", "H -0.925 -1.688 1.571", "H 0.982 -2.806 -0.837", "H -0.129 0.725 2.366", "H -2.939 1.748 0.288", "H 0.372 2.398 -1.115", "H 2.731 0.523 -1.558", "H 3.053 2.390 -0.082", "H 2.358 0.244 0.815"], "the reactants' complex": ["O -1.047 2.892 -0.842", "P -1.346 1.594 -0.206", "O -2.159 0.661 -1.170", "O -2.109 1.736 1.148", "O -0.033 0.799 0.181", "Si 1.022 -0.418 -0.088", "O 1.969 -0.623 1.189", "O 0.276 -1.716 -0.676", "N 2.113 0.154 -1.405", "Si 1.939 -0.587 -3.085", "O 0.471 -0.990 3.374", "O -2.095 -0.533 2.429", "O -2.324 -1.713 -0.030", "O 1.539 2.782 -1.900", "H -2.367 -0.258 -0.815", "H -2.146 0.884 1.706", "H 1.520 -0.784 2.066", "H -0.687 -1.870 -0.479", "H 1.950 1.208 -1.532", "H 0.537 -0.352 -3.467", "H 2.289 -2.012 -2.962", "H 2.892 0.162 -3.924", "H 0.557 -1.874 3.770", "H 3.097 0.085 -1.100", "H 0.682 -0.372 4.093", "H -2.733 -0.643 3.152", "H -1.203 -0.711 2.817", "H -2.369 -1.462 0.926", "H -2.990 -2.401 -0.185", "H 2.116 3.418 -1.449", "H 0.637 2.944 -1.537"], "saddle 1": ["O -0.375 2.500 -1.507", "P -1.024 1.471 -0.664", "O -1.927 0.540 -1.529", "O -1.863 2.109 0.494", "O 0.018 0.550 0.083", "Si 0.844 -0.865 0.100", "O 1.692 -1.127 1.460", "O 0.355 -2.050 -0.893", "N 2.296 -0.339 -0.908", "Si 3.516 0.781 -0.129", "O -3.128 -1.424 -0.426", "O -2.041 0.613 2.649", "O -0.989 -1.527 1.352", "O 1.491 1.214 -3.096", "H -2.450 -0.219 -1.071", "H -1.977 1.554 1.328", "H 1.235 -1.371 2.278", "H -0.466 -2.525 -0.691", "H 2.787 -1.179 -1.248", "H 4.253 1.407 -1.243", "H 4.395 -0.051 0.711", "H 2.745 1.768 0.646", "H -2.486 -1.623 0.293", "H 1.955 0.138 -1.787", "H -3.955 -1.185 0.020", "H -2.940 0.474 2.990", "H -1.536 0.983 3.392", "H -1.336 -0.805 1.938", "H -0.912 -2.321 1.906", "H 0.805 1.759 -2.645", "H 1.020 0.751 -3.805"], "intermediate 1": ["O 1.364 0.434 2.601", "P 1.354 -0.356 1.346", "O 2.518 -0.015 0.343", "O 1.509 -1.888 1.607", "O 0.010 -0.199 0.562", "Si -0.783 0.459 -0.753", "O -2.336 0.933 -0.492", "O -0.002 0.521 -2.198", "N -1.424 -1.297 -1.191", "Si -2.713 -2.009 -0.128", "O -0.274 2.629 2.240", "O 0.781 -3.203 -0.540", "O 2.476 2.477 -0.580", "O -0.171 2.180 -0.293", "H 2.582 0.936 0.033", "H 1.270 -2.466 0.812", "H -2.507 1.857 -0.260", "H 0.461 1.330 -2.461", "H -0.609 -1.938 -1.180", "H -2.454 -1.585 1.258", "H -2.598 -3.478 -0.260", "H -4.014 -1.536 -0.633", "H -1.754 -1.297 -2.165", "H 0.286 1.866 2.526", "H -1.140 2.487 2.653", "H 1.505 -3.305 -1.178", "H 0.441 -4.101 -0.394", "H 2.858 2.594 -1.466", "H 2.873 3.170 -0.027", "H -0.297 2.419 0.696", "H 0.790 2.381 -0.477"], "saddle 2": ["O 1.064 -0.558 1.832", "P 1.518 -0.957 0.475", "O 2.605 -0.049 -0.179", "O 2.269 -2.347 0.440", "O 0.341 -1.082 -0.544", "Si -1.194 -0.464 -0.899", "O -2.374 -0.561 0.257", "O -1.436 -0.078 -2.488", "N -1.686 -2.302 -1.370", "Si -1.842 -3.494 -0.011", "O -0.268 1.755 1.876", "O 1.689 2.242 -0.959", "O 1.561 3.685 1.370", "O -0.777 1.209 -0.424", "H 2.289 0.865 -0.502", "H 1.832 -3.061 0.938", "H -2.537 0.219 0.807", "H -1.353 0.859 -2.720", "H -1.001 -2.637 -2.059", "H -0.875 -3.134 1.040", "H -1.531 -4.826 -0.573", "H -3.237 -3.435 0.462", "H -2.573 -2.267 -1.889", "H 0.387 2.501 1.803", "H 0.270 0.942 2.080", "H 2.108 2.675 -1.719", "H 1.735 2.877 -0.202", "H 2.355 3.700 1.929", "H 1.240 4.601 1.356", "H -0.589 1.512 0.740", "H 0.010 1.611 -0.866"], "intermediate 2": ["O -2.324 0.628 -1.178", "P -1.636 1.904 -0.805", "O -2.711 2.924 -0.271", "O -0.974 2.645 -2.026", "O -0.559 1.709 0.275", "Si 0.398 0.392 1.013", "O 1.613 0.629 -0.112", "O 0.440 1.178 2.472", "N 1.443 -1.029 1.930", "Si 0.804 -1.586 3.534", "O -0.719 -0.800 0.685", "O 0.967 0.970 -2.738", "O -0.904 -0.851 -2.807", "O -0.050 -2.649 -1.229", "H -2.368 3.776 0.054", "H -0.200 2.139 -2.416", "H 2.427 0.111 -0.036", "H -0.048 2.014 2.507", "H 1.532 -1.828 1.290", "H -0.665 -1.472 3.529", "H 1.430 -0.741 4.566", "H 1.216 -2.999 3.690", "H -1.497 -0.510 0.167", "H 1.365 0.848 -1.838", "H 2.406 -0.697 2.071", "H 1.693 1.115 -3.365", "H -0.581 -3.461 -1.198", "H -0.118 -0.221 -2.914", "H -1.554 -0.333 -2.225", "H -0.258 -2.157 -0.399", "H -0.567 -1.644 -2.225"], "saddle 3": ["O -2.045 2.370 -0.987", "P -0.593 2.604 -0.758", "O -0.421 4.032 -0.116", "O 0.286 2.637 -2.049", "O 0.045 1.582 0.214", "Si 0.525 0.114 0.875", "O -0.948 -0.628 0.918", "O 1.170 0.622 2.286", "N 1.300 -2.073 1.970", "Si 0.985 -2.138 3.706", "O 1.539 -0.377 -0.319", "O 0.791 0.239 -2.890", "O -1.645 -1.026 -3.048", "O -2.737 -0.089 -0.970", "H 0.494 4.316 0.061", "H 0.498 1.729 -2.461", "H -1.010 -1.545 1.221", "H 1.111 1.576 2.457", "H 0.906 -2.866 1.453", "H 1.070 -3.531 4.217", "H -0.382 -1.630 3.958", "H 1.996 -1.308 4.392", "H 2.001 -1.223 -0.237", "H 1.183 -0.104 -2.051", "H 2.307 -2.085 1.778", "H 1.465 0.123 -3.579", "H -2.564 0.920 -1.015", "H -2.104 -0.774 -3.865", "H -0.759 -0.589 -3.090", "H -2.139 -0.391 -0.223", "H -2.327 -0.488 -1.846"], "the products' complex": ["O 0.181 1.793 1.899", "P 0.041 0.266 2.136", "O 1.039 0.072 3.345", "O -1.324 -0.257 2.386", "O 0.654 -0.474 0.894", "Si 1.849 -0.573 -0.247", "O 2.808 0.748 -0.188", "O 1.139 -0.652 -1.690", "N -2.402 -1.414 0.076", "Si -1.773 -3.113 -0.154", "O -1.294 0.421 -1.754", "O -0.554 2.663 -0.382", "O 2.784 -1.865 0.062", "O 1.877 3.112 -1.370", "H 0.978 -0.791 3.793", "H -2.092 -0.998 0.990", "H 3.420 0.884 0.553", "H 1.961 3.035 -2.333", "H -3.430 -1.373 0.060", "H -2.352 -3.906 0.946", "H -0.306 -3.027 -0.077", "H -2.249 -3.545 -1.480", "H -1.718 0.610 -2.605", "H 2.312 2.308 -1.009", "H -1.148 1.295 -1.312", "H -1.103 3.463 -0.369", "H 0.312 2.914 -0.817", "H 2.386 -2.748 0.112", "H -2.061 -0.748 -0.662", "H -0.163 2.163 0.999", "H 0.227 -0.261 -1.802"]}, "run_times": ["search by a learned potential (OrbMol-v2) plus a model of solvation (31 atoms): 870 s on 32 vCPUs (Intel Xeon).", "convergence of saddles, with the descents to their ends, by B3LYP-D4 in C-PCM water, in PySCF, 4 runs (31 atoms): 913 to 1,244 s each on 16 vCPUs (AMD EPYC, Intel Xeon).", "relaxation of the lowest candidates by B3LYP-D4 in C-PCM water, in PySCF, 4 runs (31 atoms): 555 to 662 s each on 16 vCPUs (AMD EPYC, Intel Xeon).", "vibrations by B3LYP-D4 in C-PCM water, in PySCF, 7 runs (31 atoms): 795 to 996 s each on 32 vCPUs (AMD EPYC, Intel Xeon).", "search by a learned potential (OrbMol-v2) plus a model of solvation, 3 runs (13 to 18 atoms): 189 to 310 s each on 16 vCPUs (AMD EPYC).", "relaxation of the lowest candidates by B3LYP-D4 in C-PCM water, in PySCF, 2 runs (14 to 18 atoms): 173 to 240 s each on 8 vCPUs (AMD EPYC, Intel Xeon).", "vibrations by B3LYP-D4 in C-PCM water, in PySCF, 2 runs (14 to 18 atoms): 196 to 286 s each on 16 vCPUs (AMD EPYC).", "relaxation of the lowest candidates by B3LYP-D4 in C-PCM water, in PySCF, 3 runs (3 to 13 atoms): 17 to 107 s each on 4 vCPUs (AMD EPYC).", "vibrations by B3LYP-D4 in C-PCM water, in PySCF, 3 runs (3 to 13 atoms): 7 to 149 s each on 4 vCPUs (AMD EPYC, Intel Xeon).", "search by a learned potential (OrbMol-v2) plus a model of solvation, 2 runs (3 to 7 atoms): 10 to 22 s each on 4 vCPUs (AMD EPYC).", "def2-TZVPD single points in PySCF, in four functionals in SMD water, and in ωB97M-V also in C-PCM and a vacuum, 7 runs (31 atoms): 650 to 949 s each on 8 vCPUs (AMD EPYC, Intel Xeon).", "def2-TZVPD single points in PySCF, in four functionals in SMD water, and in ωB97M-V also in C-PCM and a vacuum, 5 runs (3 to 18 atoms): 18 to 383 s each on 4 vCPUs (AMD EPYC)."]}